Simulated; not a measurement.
{"title": "First ligand exchange, on hydroxylated α-Al₂O₃(0001), with 15.3 bridging OH per nm²: Si(OMe)₄ binds at O–H and loses OMe as MeOH", "sort": "first ligand exchange", "process": "Steps of this sort occur in a precursor's half-cycle of atomic layer deposition. These molecules and this surface are one of many combinations that were calculated for comparison, and need not be a working process.", "equation": "O–H* + Si(OMe)₄ → O–Si(OMe)₃* + MeOH", "notation": "A star marks what is bound to the surface. OMe is methoxo.", "surface": "hydroxylated α-Al₂O₃(0001), with 15.3 bridging OH per nm²", "molecules": ["Si(OMe)₄, tetramethoxysilane", "MeOH, methanol"], "series": [{"series": "on several surfaces: Si(OMe)₄ binds at X–H and loses OMe as MeOH", "what_changes": "the surface", "here": "hydroxylated α-Al₂O₃(0001), with 15.3 bridging OH per nm²"}, {"series": "on hydroxylated α-Al₂O₃(0001), with 15.3 bridging OH per nm²: M(OMe)₄ binds at O–H and loses OMe as MeOH", "what_changes": "the central atom M", "here": "Si"}, {"series": "on hydroxylated α-Al₂O₃(0001), with 15.3 bridging OH per nm²: SiL₄ binds at O–H and loses L as HL", "what_changes": "the ligand L", "here": "OMe"}, {"series": "on hydroxylated α-Al₂O₃(0001), with 15.3 bridging OH per nm²: a precursor of Si binds at O–H and loses OMe as MeOH", "what_changes": "the rest of the precursor", "here": "Si(OMe)₄"}], "method": {"slab": "The slab was cut from the bulk crystal, with 4 Al–O₃–Al layers, of which the lowest is held. Each outer Al was replaced by three H. Its back is bare and relaxed. The cell has r²SCAN+rVV10's own lattice constants. For this record DFT relaxed all but the 35 held atoms of the slab's 154 (Al₄₉H₂₁O₈₄), in a periodic cell of 12.58 by 12.58 Å at 120° (1.37 nm²) that is 27.5 Å high. Any DFT that went into making the slab beforehand, as for its lattice constants, was done in our DFT code, another plane-wave PAW code.", "dft": "Plane-wave PAW DFT in VASP 6.6.1, with a cutoff of 500 eV, the Γ point alone, Gaussian smearing of 0.01 eV and a dipole correction. Each gas is one molecule in a box, at the same cutoff. The PAW datasets are VASP's Al, C_GW_new, H_GW, O_GW_new and Si, whose projectors are applied in real space on slabs. Structures were converged on r²SCAN+rVV10's own forces, to 0.03 eV/Å unless a doubt says otherwise, by our optimiser, in which a learned potential only chooses the next point. Each energy is then a single point from a fresh start, with its total moment held at a whole number. Where a closed shell on a slab had orbitals that polarise easily, or a narrow gap, a start with opposed moments was tried too, and a triplet if that won, if the gap was narrow or, in r²SCAN+rVV10, if one atom had filled and empty levels close together. A molecule with a small gap was tried at other total moments. Other methods began from r²SCAN+rVV10's moments, and on a slab kept an open shell's total. The lowest state is given, and that search can miss a lower one. The values in HSE06-D3(BJ), rev-vdW-DF2 and RPBE are such single points on r²SCAN+rVV10's structures, and not those methods' own minima or saddles. RPBE has no dispersion term, so can put a state that dispersion binds, as it does a large adsorbed molecule, far too high. Short launches in RPBE start each run, seed its spins, and print the charges of r²SCAN+rVV10's orbitals, which they then hold still. Their energies and forces, of which VASP can warn, aren't used.", "search": "Paths were searched with the potential PET-MAD (PET-MAD-S 1.6, learned from r²SCAN without spin), with D3(BJ) added. From 18 choices of reacting atoms it relaxed 223 poses with the bonds half made, tried to climb from 34 of them to saddles, and drove the bonds from 20 other starts, and found 24 paths, repeats included. The choices were of these sorts: at an OH bonded to two Al, with that group's own hydrogen; at an OH bonded to two Al, with the proton of a neighbour, an OH bonded to two Al. A second learned potential made 192 further searches for saddles and relaxed 200 poses of the adsorbed gas. The path that is given began as the second potential's proposal. 4 of the lowest paths were then tried in DFT. Each saddle has a negative curvature in DFT, and was followed down on both sides. A lower path, or another reaction altogether, may exist. Any barrier between the gas and the path's start wasn't searched for in DFT.", "zero_point_terms": "They are harmonic, from the vibrations of 17 atoms at and around the reacting bonds, with all the others held. Each is for r²SCAN+rVV10's own states, and needn't suit a method whose value is between others. None is given for a value whose free molecule isn't wholly among those atoms. DFT's are from central differences of 0.03 Å, which soften the turning of an X–H, so that a free H₂'s or HF's reads up to about 200i cm⁻¹. "}, "known_errors": ["This sort of step missed our check against measurements. Against 4 measured apparent activation energies, of silanes with silica's OH and of water with Al–CH₃, with zero-point terms added, r²SCAN+rVV10 was off by 0.27 eV on average (31% of their mean size), and too low in 2. On the same structures the error was 0.26 eV (30%) in HSE06-D3(BJ), 0.28 eV (33%) in rev-vdW-DF2, 0.48 eV (56%) in RPBE. Of 5 differences over 0.3 eV between those cases, r²SCAN+rVV10 had the right sign in 3, and was off by 0.45 eV (55%) on average. One reference was measured in supercritical CO₂, and one is our slope through two measured rates. No barrier of a metal precursor, or on a nitride, was checked. As a rough test of energies, one molecule's ligand exchanges in r²SCAN+rVV10 released this share of a whole cycle's measured heat, which includes the film's condensation: 72% for Al₂O₃. These checks, and any counts of repeated searches, are from calculations in our DFT code, another code. On our DFT code's structures for 81 cases, VASP's barriers and energies differed from that code's by a mean 0.016 eV in r²SCAN+rVV10 (1.4% of their mean size), by 0.009 eV or less in HSE06-D3(BJ) and RPBE (under 1%), and by 0.031 eV in rev-vdW-DF2 (3%). In the 38 quickest of 64 cases that were repeated whole, r²SCAN+rVV10's values differed by a median 0.013 eV (1%). But three of those searches ended with another path or site, and had values up to fourfold, or 1.5 eV, apart.", "In 97 random steps of this kind, searched with one potential, a second search with twice the tries found a path more than 0.1 eV lower, or one with no barrier, in 16, where barriers averaged 0.9 eV. Three slower ones hadn't ended, and neither search can find a mechanism that wasn't among its routes.", "In our DFT code, a finer k-mesh moved barriers and reaction energies by under 0.01 eV on average (under 1%), and by 0.17 eV at most.", "Energies are electronic ones, extrapolated to no smearing, with no zero-point, thermal or entropy terms and no spin–orbit coupling. They hold for this slab and coverage, and the slab's size wasn't varied for this case."], "reacting_bonds": {"site_and_mechanism": "at an OH bonded to two Al, with the proton of a neighbour, an OH bonded to two Al", "bonds_to_form": ["H144–O157", "Si155–O128"], "bonds_to_break": ["O124–H144", "Si155–O157"], "pairs_that_the_search_drew_together": ["H151–O124"], "bonds_free_to_break_or_stay": ["O128–H151"]}, "outcome": "Two saddles were found on the path.", "values": [{"quantity": "barrier", "definition": "The energy of saddle 1 less that of the adsorbed complex. It's the path's largest rise from a minimum to a later saddle. The path itself starts 0.36 eV above the latter, and no barrier between those two was calculated.", "eV": {"r²SCAN+rVV10": 0.74, "HSE06-D3(BJ)": 0.77, "rev-vdW-DF2": 0.59, "RPBE": 1.34}, "agreement": "The slab's 3 methods with dispersion span 0.18 eV, or 24% of r²SCAN+rVV10's value.", "zero_point_term_to_add_eV": {"r²SCAN+rVV10": -0.13}}, {"quantity": "saddle's energy from the gas", "definition": "The energy of saddle 1 less that of the reactants apart. It's negative where the saddle lies below the gas's level.", "eV": {"r²SCAN+rVV10": -0.14, "HSE06-D3(BJ)": -0.12, "rev-vdW-DF2": -0.17, "RPBE": 1.76}, "agreement": "The slab's 3 methods with dispersion agree on the sign, and span 0.05 eV, or 36% of r²SCAN+rVV10's value. RPBE, without dispersion, has the opposite sign to r²SCAN+rVV10."}, {"quantity": "reverse barrier", "definition": "The energy of saddle 1 less that of the path's end. It's the largest such rise on the way back from the path's end.", "eV": {"r²SCAN+rVV10": 1.1, "HSE06-D3(BJ)": 1.21, "rev-vdW-DF2": 0.97, "RPBE": 1.38}, "agreement": "The slab's 3 methods with dispersion span 0.24 eV, or 22% of r²SCAN+rVV10's value.", "zero_point_term_to_add_eV": {"r²SCAN+rVV10": -0.12}}, {"quantity": "largest rise", "definition": "Each method's own largest rise from one state to a later one, between the reactants and the products, among the states that it calculated. In r²SCAN+rVV10 it's from the path's end to the products apart.", "eV": {"r²SCAN+rVV10": 0.75, "HSE06-D3(BJ)": 0.77, "rev-vdW-DF2": 0.71, "RPBE": 1.76}, "agreement": "The slab's 3 methods with dispersion span 0.06 eV, or 8% of r²SCAN+rVV10's value.", "zero_point_term_to_add_eV": {"r²SCAN+rVV10": -0.06}}, {"quantity": "adsorption energy", "definition": "The energy of the adsorbed complex less that of the reactants apart. It's negative where the gas binds, before it reacts. Only places near the reacting sites were searched.", "eV": {"r²SCAN+rVV10": -0.87, "HSE06-D3(BJ)": -0.89, "rev-vdW-DF2": -0.76, "RPBE": 0.43}, "agreement": "The slab's 3 methods with dispersion agree on the sign, and span 0.13 eV, or 15% of r²SCAN+rVV10's value. RPBE, without dispersion, has the opposite sign to r²SCAN+rVV10."}, {"quantity": "reaction energy", "definition": "The energy of the products apart less that of the reactants apart. It's negative where the step releases energy. The surface after was relaxed from this path's end, and may not be in its lowest form.", "eV": {"r²SCAN+rVV10": -0.48, "HSE06-D3(BJ)": -0.61, "rev-vdW-DF2": -0.43, "RPBE": 0.56}, "agreement": "The slab's 3 methods with dispersion agree on the sign, and span 0.18 eV, or 38% of r²SCAN+rVV10's value. RPBE, without dispersion, has the opposite sign to r²SCAN+rVV10."}, {"quantity": "reaction energy to the lowest product found", "definition": "The same equation's energy, to the lowest product of a separate search over sites and conformers, which a learned potential proposed and DFT relaxed. No path to that product was calculated. This case's series take this value. Its route or site, before it relaxed: at an OH bonded to two Al, with that group's own hydrogen. In it O114 is bonded to Si155, Al110 and Al100; Si155 is bonded to O114, O162, O167 and O172.", "eV": {"r²SCAN+rVV10": -0.65, "HSE06-D3(BJ)": -0.8, "rev-vdW-DF2": -0.61, "RPBE": 0.42}, "agreement": "The slab's 3 methods with dispersion agree on the sign, and span 0.19 eV, or 29% of r²SCAN+rVV10's value. RPBE, without dispersion, has the opposite sign to r²SCAN+rVV10."}, {"quantity": "reaction energy before anything leaves", "definition": "The energy of the path's end less that of the reactants apart.", "eV": {"r²SCAN+rVV10": -1.23, "HSE06-D3(BJ)": -1.33, "rev-vdW-DF2": -1.14, "RPBE": 0.38}, "agreement": "The slab's 3 methods with dispersion agree on the sign, and span 0.19 eV, or 15% of r²SCAN+rVV10's value. RPBE, without dispersion, has the opposite sign to r²SCAN+rVV10."}, {"quantity": "desorption energy of what leaves", "definition": "The energy of the products apart less that of the path's end. It includes the surface's relaxation afterwards, and no barrier to it was searched for.", "eV": {"r²SCAN+rVV10": 0.75, "HSE06-D3(BJ)": 0.71, "rev-vdW-DF2": 0.71, "RPBE": 0.18}, "agreement": "The slab's 3 methods with dispersion agree on the sign, and span 0.04 eV, or 5% of r²SCAN+rVV10's value. RPBE, without dispersion, has the same sign as r²SCAN+rVV10.", "zero_point_term_to_add_eV": {"r²SCAN+rVV10": -0.06}}], "rate_constants": {"about": "log₁₀ of rates in s⁻¹ over one saddle at one site, by harmonic transition-state theory. Each takes its method's energies, and r²SCAN+rVV10's quantum vibrations of the atoms that the zero-point terms cover, with those under 50 cm⁻¹ raised to that. The spread is that of the methods with dispersion. It isn't the whole error, since tunnelling, other paths, anharmonic motion and the other atoms' entropy are left out. None is given where a barrier is too low for the theory, or from a molecule that the method binds by under 3kT. They haven't been checked against measurements, and aren't rates of growth or etching.", "tables": [{"of": "From the adsorbed complex over saddle 1. The molecule can desorb instead, so this doesn't rank gases by how readily they react.", "rates": [{"celsius": 100, "log10_per_second": {"r²SCAN+rVV10": 4.1, "HSE06-D3(BJ)": 3.6, "rev-vdW-DF2": 6.1, "RPBE": null}, "spread_in_decades": 2.5}, {"celsius": 200, "log10_per_second": {"r²SCAN+rVV10": 5.8, "HSE06-D3(BJ)": 5.5, "rev-vdW-DF2": 7.4, "RPBE": null}, "spread_in_decades": 1.9}, {"celsius": 300, "log10_per_second": {"r²SCAN+rVV10": 7.0, "HSE06-D3(BJ)": 6.7, "rev-vdW-DF2": 8.3, "RPBE": null}, "spread_in_decades": 1.6}, {"celsius": 400, "log10_per_second": {"r²SCAN+rVV10": 7.8, "HSE06-D3(BJ)": 7.5, "rev-vdW-DF2": 8.9, "RPBE": null}, "spread_in_decades": 1.4}]}, {"of": "Backwards from the path's end over saddle 1. The molecule can desorb instead, so this doesn't rank gases by how readily they react.", "rates": [{"celsius": 100, "log10_per_second": {"r²SCAN+rVV10": -1.7, "HSE06-D3(BJ)": -3.1, "rev-vdW-DF2": 0.0, "RPBE": -5.5}, "spread_in_decades": 3.1}, {"celsius": 200, "log10_per_second": {"r²SCAN+rVV10": 1.1, "HSE06-D3(BJ)": 0.0, "rev-vdW-DF2": 2.5, "RPBE": -1.9}, "spread_in_decades": 2.5}, {"celsius": 300, "log10_per_second": {"r²SCAN+rVV10": 3.0, "HSE06-D3(BJ)": 2.0, "rev-vdW-DF2": 4.1, "RPBE": null}, "spread_in_decades": 2.1}, {"celsius": 400, "log10_per_second": {"r²SCAN+rVV10": 4.2, "HSE06-D3(BJ)": 3.4, "rev-vdW-DF2": 5.2, "RPBE": null}, "spread_in_decades": 1.8}]}]}, "notes": ["HSE06-D3(BJ)'s exact exchange is on VASP's coarser grid (PRECFOCK = Fast). "], "states": {"about": "All of these are r²SCAN+rVV10's, unless a key names another method. An atom's number is its place in the cell, and a bonded neighbour is any atom within about 1.3 times the sum of the covalent radii, which at a saddle can be a mere contact. Energies count from the surface before the step, with any arriving gas far away. An imaginary wavenumber is from DFT's curvature along a direction that the optimiser's model gave, so its size is roughly a lower limit. Stiff vibrations are the harmonic ones above 1300 cm⁻¹, of the atoms around the reacting bonds alone. A slab's gap and edges are those of the whole thin slab at its k-points, surface states and underside included, so they aren't the material's own. Where a molecule has no bound empty level, its LUMO is a state of its box. The dipole is the whole cell's, and is positive where its positive end is on top. Bader's charges are from VASP's smooth valence density, in basins that critic2 found, and in tests lay up to 0.23 e from those of our DFT code (about 6% of Si's, and 10% of H's). ", "in_order": [{"state": "the surface before the step", "is": "a minimum", "lengths_Å": {"O124–H144": 0.96, "H151–O124": 2.08, "O128–H151": 0.97}, "stiff_vibrations_per_cm": [3584, 3868], "bonded_neighbours_Å": {"O124": "H144 0.96, Al110 1.82, Al103 1.93", "O128": "H151 0.97, Al109 1.82, Al100 1.92", "H144": "O124 0.96", "H151": "O128 0.97"}, "bader_charges_e": {"O124": -1.47, "O128": -1.52, "H144": 0.64, "H151": 0.68}, "gap_eV": {"r²SCAN+rVV10": 4.96, "HSE06-D3(BJ)": 5.6}, "band_edges_from_the_vacuum_eV": {"r²SCAN+rVV10": {"highest_filled": -5.57, "lowest_empty": -0.6}, "HSE06-D3(BJ)": {"highest_filled": -6.36, "lowest_empty": -0.76}}, "dipole_e_Å": 0.85}, {"state": "the arriving gas", "is": "a molecule of SiC₄H₁₂O₄", "lengths_Å": {"Si155–O157": 1.62}, "stiff_vibrations_per_cm": [1471, 1490, 1494, 3000, 3068, 3104], "bonded_neighbours_Å": {"Si155": "O172 1.62, O162 1.62, O167 1.62, O157 1.62", "O157": "C156 1.42, Si155 1.62"}, "bader_charges_e": {"Si155": 3.21, "O157": -1.39}, "homo_lumo_gap_eV": {"r²SCAN+rVV10": 6.71, "HSE06-D3(BJ)": 7.32}}, {"state": "the adsorbed complex", "is": "a minimum off the path, the lowest that was found with the gas whole, which may lie at another site", "energy_eV": -0.87, "lengths_Å": {"Si155–O157": 1.62, "O172–H135": 2.0, "O172–H141": 2.02}, "stiff_vibrations_per_cm": [1467, 1486, 1498, 2991, 3065, 3083, 3676, 3745], "bonded_neighbours_Å": {"H135": "O114 0.96", "H141": "O121 0.96", "Si155": "O162 1.62, O157 1.62, O172 1.63, O167 1.64", "O157": "C156 1.43, Si155 1.62", "O172": "C171 1.43, Si155 1.63"}, "bader_charges_e": {"H135": 0.65, "H141": 0.66, "Si155": 3.22, "O157": -1.38, "O172": -1.39, "sum over the atoms from the gas": 0.01}, "gap_eV": {"r²SCAN+rVV10": 4.79, "HSE06-D3(BJ)": 5.34}, "dipole_e_Å": 1.14}, {"state": "the path's start", "is": "a minimum", "energy_eV": -0.51, "lengths_Å": {"H144–O157": 2.49, "Si155–O128": 1.76, "O124–H144": 0.96, "Si155–O157": 1.68, "H151–O124": 2.19, "O128–H151": 1.0}, "other_bonds_since_the_reactants": "Al100–O128 parted"}, {"state": "saddle 1", "is": "a saddle", "energy_eV": -0.14, "lengths_Å": {"H144–O157": 2.11, "Si155–O128": 1.72, "O124–H144": 0.97, "Si155–O157": 1.7, "H151–O124": 1.22, "O128–H151": 1.29}, "angles_deg": {"O124–H144–O157": 132, "Si155–O157–H144": 102, "O157–Si155–O128": 111, "H151–O128–Si155": 103}, "imaginary_wavenumber_per_cm": 880, "stiff_vibrations_per_cm": [1472, 1492, 1494, 1697, 2985, 3049, 3070, 3683], "bonded_neighbours_Å": {"O124": "H144 0.97, H151 1.22, Al110 1.89, Al103 2.17", "O128": "Si155 1.72, Al109 1.95, Al100 2.35", "H144": "O124 0.97", "H151": "O124 1.22", "Si155": "O167 1.68, O157 1.70, O128 1.72, O162 1.77, O172 1.78", "O157": "C156 1.42, Si155 1.70"}, "bader_charges_e": {"O124": -1.43, "O128": -1.56, "H144": 0.67, "H151": 0.65, "Si155": 3.23, "O157": -1.37}, "gap_eV": {"r²SCAN+rVV10": 5.16, "HSE06-D3(BJ)": 5.82}, "dipole_e_Å": 0.6, "other_bonds_since_the_reactants": "Al100–O128 parted"}, {"state": "intermediate 1", "is": "a minimum", "energy_eV": -0.42, "lengths_Å": {"H144–O157": 1.56, "Si155–O128": 1.66, "O124–H144": 1.02, "Si155–O157": 1.76, "H151–O124": 1.01, "O128–H151": 2.27}}, {"state": "saddle 2", "is": "a saddle", "energy_eV": -0.39, "lengths_Å": {"H144–O157": 1.25, "Si155–O128": 1.65, "O124–H144": 1.17, "Si155–O157": 1.85, "H151–O124": 0.99, "O128–H151": 2.27}, "angles_deg": {"O124–H144–O157": 165, "Si155–O157–H144": 109, "O157–Si155–O128": 103, "H151–O128–Si155": 98}, "imaginary_wavenumber_per_cm": 217, "bonded_neighbours_Å": {"O124": "H151 0.99, H144 1.17, Al110 1.89, Al103 2.05", "O128": "Si155 1.65, Al109 1.85, Al100 2.11", "H144": "O124 1.17, O157 1.25", "H151": "O124 0.99", "Si155": "O128 1.65, O167 1.69, O162 1.74, O172 1.76, O157 1.85", "O157": "H144 1.25, C156 1.43, Si155 1.85"}, "bader_charges_e": {"O124": -1.47, "O128": -1.64, "H144": 0.66, "H151": 0.7, "Si155": 3.22, "O157": -1.31}, "gap_eV": {"r²SCAN+rVV10": 5.04, "HSE06-D3(BJ)": 5.69}, "dipole_e_Å": 0.81}, {"state": "the path's end", "is": "a minimum", "energy_eV": -1.23, "lengths_Å": {"H144–O157": 0.99, "Si155–O128": 1.6, "O124–H144": 1.73, "Si155–O157": 4.28, "H151–O124": 0.97, "O128–H151": 2.29}, "bonded_neighbours_Å": {"O124": "H151 0.97, Al110 1.83, Al103 1.94", "O128": "Si155 1.60, Al109 1.86, Al100 2.11", "H144": "O157 0.99", "H151": "O124 0.97", "Si155": "O128 1.60, O167 1.64, O172 1.64, O162 1.64", "O157": "H144 0.99, C156 1.42"}, "bader_charges_e": {"O124": -1.5, "O128": -1.63, "H144": 0.66, "H151": 0.67, "Si155": 3.21, "O157": -1.22}, "gap_eV": {"r²SCAN+rVV10": 4.91, "HSE06-D3(BJ)": 5.47}, "dipole_e_Å": 1.0}, {"state": "the surface after the step", "is": "a minimum", "lengths_Å": {"Si155–O128": 1.6, "H151–O124": 0.97, "O128–H151": 2.3}, "stiff_vibrations_per_cm": [3602], "bonded_neighbours_Å": {"O124": "H151 0.97, Al110 1.82, Al103 1.91", "O128": "Si155 1.60, Al109 1.86, Al100 2.10", "H151": "O124 0.97", "Si155": "O128 1.60, O167 1.63, O162 1.64, O172 1.64"}, "bader_charges_e": {"O124": -1.51, "O128": -1.64, "H151": 0.66, "Si155": 3.21}, "gap_eV": {"r²SCAN+rVV10": 4.91, "HSE06-D3(BJ)": 5.46}, "band_edges_from_the_vacuum_eV": {"r²SCAN+rVV10": {"highest_filled": -5.32, "lowest_empty": -0.41}, "HSE06-D3(BJ)": {"highest_filled": -6.1, "lowest_empty": -0.64}}, "dipole_e_Å": 1.04}, {"state": "the leaving gas", "is": "a molecule of CH₄O", "lengths_Å": {"H144–O157": 0.96}, "stiff_vibrations_per_cm": [1367, 1464, 1486, 1501, 2980, 3034, 3107, 3798], "bonded_neighbours_Å": {"H144": "O157 0.96", "O157": "H144 0.96, C156 1.42"}, "bader_charges_e": {"H144": 0.61, "O157": -1.16}, "homo_lumo_gap_eV": {"r²SCAN+rVV10": 6.38, "HSE06-D3(BJ)": 7.06}}]}, "structures": {"about": "Positions in Å of the reacting groups and the atoms that hold them, with the vacuum along +z. The slab is periodic in its plane, so two bonded atoms may be printed a cell apart. The minima and saddles are r²SCAN+rVV10's.", "the path's start": "Al100 1.70 5.23 11.27; Al103 5.40 8.29 11.40; Al109 3.61 3.08 11.71; Al110 2.69 7.77 11.73; O124 4.23 7.32 12.56; O128 3.44 4.59 12.98; H144 4.32 7.48 13.50; H151 4.26 5.13 12.73; Si155 3.41 4.55 14.74; C156 5.15 6.45 15.81; O157 3.86 6.00 15.45; H158 5.03 7.45 16.25; H159 5.63 5.80 16.55; H160 5.81 6.54 14.94; C161 5.59 3.22 15.87; O162 5.06 3.94 14.77; H163 6.68 3.32 15.86; H164 5.21 3.60 16.83; H165 5.33 2.16 15.81; C166 1.62 2.64 15.70; O167 2.93 3.08 15.39; H168 1.16 3.23 16.50; H169 1.70 1.61 16.05; H170 0.96 2.66 14.82; C171 1.17 5.82 15.83; O172 1.76 5.17 14.72; H173 0.08 5.67 15.78; H174 1.54 5.42 16.78; H175 1.39 6.89 15.82", "saddle 1": "Al100 1.69 5.21 11.32; Al103 5.43 8.28 11.33; Al109 3.61 3.18 11.75; Al110 2.64 7.78 11.69; O124 4.14 7.09 12.60; O128 3.37 4.74 12.90; H144 4.18 7.31 13.55; H151 3.91 5.89 12.66; Si155 3.35 4.68 14.62; C156 5.11 6.56 15.74; O157 3.83 6.16 15.28; H158 5.01 7.57 16.15; H159 5.48 5.91 16.54; H160 5.85 6.58 14.93; C161 5.51 3.37 15.85; O162 5.01 4.07 14.72; H163 6.60 3.51 15.89; H164 5.07 3.72 16.79; H165 5.30 2.30 15.77; C166 1.58 2.78 15.65; O167 2.88 3.22 15.31; H168 1.11 3.39 16.42; H169 1.68 1.76 16.04; H170 0.92 2.75 14.77; C171 1.18 5.95 15.85; O172 1.70 5.32 14.70; H173 0.09 5.81 15.87; H174 1.61 5.54 16.77; H175 1.40 7.03 15.84", "saddle 2": "Al100 1.75 5.18 11.41; Al103 5.43 8.33 11.34; Al109 3.57 3.13 11.74; Al110 2.66 7.77 11.69; O124 4.23 7.23 12.59; O128 3.18 4.57 12.83; H144 4.03 6.95 13.71; H151 4.55 6.32 12.35; Si155 3.28 4.64 14.48; C156 5.01 6.72 15.59; O157 3.88 6.37 14.79; H158 4.88 7.76 15.90; H159 5.06 6.09 16.48; H160 5.94 6.63 15.02; C161 5.44 3.34 15.80; O162 4.94 4.18 14.77; H163 6.53 3.44 15.80; H164 5.04 3.63 16.78; H165 5.17 2.30 15.63; C166 1.55 2.75 15.58; O167 2.85 3.22 15.28; H168 1.04 3.37 16.32; H169 1.65 1.74 16.00; H170 0.91 2.69 14.69; C171 1.39 5.96 16.02; O172 1.71 5.35 14.78; H173 0.30 5.97 16.14; H174 1.83 5.41 16.86; H175 1.76 6.99 16.05", "the path's end": "Al100 1.75 5.20 11.39; Al103 5.40 8.31 11.40; Al109 3.58 3.10 11.72; Al110 2.70 7.78 11.71; O124 4.24 7.34 12.61; O128 3.17 4.55 12.81; H144 4.56 7.90 14.22; H151 4.50 6.40 12.57; Si155 3.24 4.49 14.41; C156 5.88 7.85 15.69; O157 4.78 8.43 15.02; H158 6.29 8.59 16.38; H159 5.59 6.97 16.27; H160 6.66 7.55 14.97; C161 5.30 4.11 16.16; O162 4.80 4.60 14.91; H163 6.37 4.29 16.17; H164 4.84 4.64 17.00; H165 5.10 3.04 16.26; C166 1.39 2.81 15.51; O167 2.74 3.13 15.17; H168 0.83 3.71 15.79; H169 1.42 2.14 16.37; H170 0.89 2.32 14.68; C171 2.38 6.27 16.28; O172 2.32 5.73 14.96; H173 1.45 6.81 16.47; H174 2.48 5.47 17.02; H175 3.22 6.96 16.36"}, "run_times": ["search for the step's paths with the learned potential PET-MAD and D3(BJ) (175 atoms): 17,280 s on 16 vCPUs (AMD EPYC).", "first guesses at the step's saddles with the learned potential PET-MAD and D3(BJ) (175 atoms): 513 s on 16 vCPUs (Intel Xeon).", "searches for saddles and their ends with a learned potential, and not DFT, 3 runs (175 atoms): 51 to 455 s each on one shared H100.", "turning groups about their bonds, with no energies: 5 s on 4 vCPUs (AMD EPYC).", "relaxations with a learned potential, and not DFT, 2 runs (169 to 175 atoms): 47 to 77 s each on one shared H100.", "checks of the proposed structures with the learned potential PET-MAD and D3(BJ), 2 runs (175 atoms): 83 to 3,060 s each on 8 vCPUs (AMD EPYC, Intel Xeon).", "r²SCAN+rVV10 relaxation in VASP, with the learned potential PET-MAD choosing the steps, 10 runs (154 to 175 atoms): 394 to 1,147 s each on 32 vCPUs (AMD EPYC, Intel Xeon).", "r²SCAN+rVV10 single point in VASP, after a rough start in RPBE, 15 runs (154 to 175 atoms): 306 to 1,536 s each on 32 vCPUs (AMD EPYC, Intel Xeon).", "r²SCAN+rVV10 relaxation of a molecule in VASP, with the learned potential PET-MAD choosing the steps, 3 runs (6 to 21 atoms): 65 to 2,947 s each on 8 vCPUs (AMD EPYC, Intel Xeon).", "r²SCAN+rVV10 single point of a molecule in VASP, after a rough start in RPBE, 3 runs (6 to 21 atoms): 89 to 192 s each on 8 vCPUs (AMD EPYC, Intel Xeon).", "r²SCAN+rVV10 search for saddles and their ends in VASP, with the learned potential PET-MAD choosing the steps, 3 runs (175 atoms): 3,064 to 13,017 s each on 32 vCPUs (AMD EPYC, Intel Xeon).", "search for the lowest product with the learned potential PET-MAD and D3(BJ) (175 atoms): 991 s on 16 vCPUs (AMD EPYC).", "rev-vdW-DF2 single point in VASP, after a rough start in RPBE, 7 runs (154 to 175 atoms): 317 to 406 s each on 16 vCPUs (AMD EPYC, Intel Xeon).", "RPBE single point in VASP, after a rough start in RPBE, 7 runs (154 to 175 atoms): 256 to 416 s each on 16 vCPUs (AMD EPYC, Intel Xeon).", "HSE06-D3(BJ) single point in VASP, after a rough start in RPBE, 7 runs (154 to 175 atoms): 426 to 1,340 s each on 32 vCPUs (AMD EPYC, Intel Xeon).", "rev-vdW-DF2 single point of a molecule in VASP, after a rough start in RPBE, 2 runs (6 to 21 atoms): 40 to 120 s each on 8 vCPUs (AMD EPYC).", "RPBE single point of a molecule in VASP, after a rough start in RPBE, 2 runs (6 to 21 atoms): 24 to 73 s each on 8 vCPUs (Intel Xeon).", "HSE06-D3(BJ) single point of a molecule in VASP, after a rough start in RPBE, 2 runs (6 to 21 atoms): 31 to 99 s each on 8 vCPUs (AMD EPYC).", "r²SCAN+rVV10 force constants by finite differences in VASP, 6 runs (154 to 175 atoms): 5,951 to 21,289 s each on 32 vCPUs (AMD EPYC, Intel Xeon).", "r²SCAN+rVV10 force constants by finite differences in VASP, 2 runs (6 to 21 atoms): 862 to 3,673 s each on 8 vCPUs (Intel Xeon)."]}